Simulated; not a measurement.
{"formula": "Cs2LiHg3F12", "space_group": "R-3", "property": "refractive index and optical absorption", "method": {"name": "r²SCAN by independent particles, moved to HSE06's gap, without excitons, local fields, phonons or spin–orbit coupling", "program": "dft", "known_error": "We have no test on magnets, and in our tests on 54 other crystals with direct gaps over 1.2 eV, it missed the refractive index measured below the gap by 3% on average."}, "notes": ["The onsets share the error of HSE06's gap. We have no test on such magnets, and in our tests on 44 magnetic insulators of 3d metals HSE06 missed the measured gap by 0.7 eV on average.", "The remaining notes are on the crystal's structure and ground state.", "r²SCAN can choose the wrong magnetic order, or give one to a crystal that really has none."], "caution": "Some of these results are doubtful; see the notes after them.", "values": {"refractive_index_at_long_wavelengths": 1.74, "electronic_permittivity": 3.01, "refractive_index_at_589_nm": 1.85, "refractive_index_at_589_nm_by_polarisation": {"across c": 1.77, "along c": 2.01}, "birefringence_at_long_wavelengths": 0.129, "birefringence_at_589_nm": 0.239, "abbe_number": null, "onset_of_direct_absorption_at_1_per_μm_eV": 2.33, "onset_above_band_gap_eV": 0.03, "onset_of_direct_absorption_at_10_per_μm_eV": 2.37, "direct_absorption_at_589_nm_per_μm": 0, "efficiency_of_an_ideal_solar_cell_0.5_μm_thick_by_direct_absorption_percent": 4.5}, "structure": {"cell": {"a": 7.886, "c": 17.256}, "sites": [["Cs", "6c", 0, 0, 0.3703], ["Li", "3a", 0, 0, 0], ["Hg", "9d", 0.5, 0, 0.5], ["F", "18f", 0.0015, 0.2083, 0.0695], ["F", "18f", 0.0726, 0.4952, 0.8937]], "relaxed_in": "r²SCAN", "starting_structure": "a guess, made by putting other elements into another crystal's structure, and relaxing or resizing it with learned potentials"}, "ground_state": {"method": "r²SCAN", "program": "dft", "energy_above_hull_meV_per_atom": 0, "magnetic_order": "antiferromagnetic"}, "notes_on_the_results": {"notes": ["Every transition is moved up by 1.31 eV, which makes the least direct gap 2.33 eV, as in HSE06. The band gap in HSE06 is 2.30 eV, and without phonons nothing is absorbed between the two.", "The transition across r²SCAN's least direct gap is weak: its Kane energy 2|p|²/m is 0.01 eV, as a mean over polarisations (0.00 across c and 0.03 along c). The first transition at that point whose mean Kane energy is 1 eV or more lies 2.67 eV higher. But absorption is strong just above that gap, so the transition across the least direct gap doesn't describe the edge.", "Up to 9 eV, the mean ε₂, smoothed by 0.1 eV, has peaks of 2.4 at 3.7 eV and 4.0 at 5.2 eV.", "The mean index doesn't rise from 656 nm to 486, where it is 1.81 and 1.75, so it has no Abbe number.", "Sunlight (AM1.5G) offers 8.9 mA/cm² above the band gap of 2.30 eV, of which a film 500 nm thick on a mirror, with no reflection at its front, absorbs 2.5. With only the radiative loss of a perfect absorber with that gap, a film's efficiency would be 4.5%. That is as uncertain as the absorption near the edge.", "The shift exceeds the gap that it corrects, so the strength of the absorption near the edge is uncertain. Where that absorption is strong, the index is uncertain too, even at long wavelengths. In a magnet one shift for all transitions is crude, and those within an ion's own shell, which colour many such crystals, are missing. If p, d or f levels of Hg form a band edge, spin–orbit coupling mixes them, which can brighten a weak or forbidden transition, though not one that parity forbids.", "The remaining notes are on the crystal's structure and ground state.", "At its size, the gap in r²SCAN is typically 20 to 40% too narrow, by our tests, and can be under half the real one."]}, "run_times": {"this_property": ["HSE06 single point with band energies (36 atoms, 16 k-points, bands at 2 k-points, spin-polarised): 3.3 min on 32 vCPUs (Intel Xeon).", "r²SCAN single point with independent-particle optics (36 atoms, 81 k-points, 289 bands, k·p interpolation between the k-points, spin-polarised): 2.8 min on 16 vCPUs (Intel Xeon).", "r²SCAN single point with independent-particle optics (36 atoms, 81 k-points, 1 k-point for the optics, 48 empty bands, spin-polarised): 24 s on 16 vCPUs (AMD EPYC).", "Together these used 2.6 vCPU-hours."]}}